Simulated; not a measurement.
{"series": "Knocking Br, kicked with any ligands of its own, off bare monoclinic HfO₂(-111), along the normal, after a modification (1 in the cell, or 0.8 per nm²)", "what_changes": "the modifier, and with it the site", "about": "These values are gathered from the members' own records, and the series may have further members that aren't given here. A pair of members is compared in the methods that have both. The methods disagree on it if two put it in opposite orders, each by more than any stated margin, and it's otherwise too close to tell if one is within that margin. Signs are counted likewise. A percentage is null where the mean size is within the margin. Agreement between methods doesn't show that they're right.", "quantities": [{"quantity": "the least kick that takes it off, in eV", "methods_and_checks": ["Molecular dynamics in r²SCAN in VASP, on few k-points, with each threshold found to within 3%. Where surfaces are compared, each has one site, chosen for its few bonds to the host, and beside a foreign atom if any is. It needn't be the easiest site. A group's atoms all get the same velocity, and the threshold for a recoil of just one of them could be quite different. A sample was searched again in other functionals. Three thresholds in r²SCAN were checked against electron-beam damage. A threshold's largest part is the energy to free an atom, which was checked by 24 elements' cohesive energies, without zero-point or spin–orbit terms. In r²SCAN those are a mean of 0.36 eV (6%) off, and the differences between elements 0.51 eV (25%), of which 94% have the right sign. The three thresholds meet the marks that were set beforehand, and those differences miss theirs, of 20%. Neither check has a surface of this sort, so it's unchecked."], "members": [{"member": "O replaced by 2 Br: Br from atom 108, with 2 bonds to Hf", "note": "Its own record lists doubts.", "r²SCAN": 5.86}, {"member": "added HBr: Br from atom 109, with 3 bonds to Hf", "note": "Its own record lists doubts.", "r²SCAN": 5.49, "PBEsol": 5.28, "RPBE": 4.72}]}, {"quantity": "the frozen removal energy, in eV", "methods_and_checks": ["In VASP, on few k-points. The energy to take the kicked atoms far away with every atom frozen, theirs and the slab's, as single points on the r²SCAN structure. The slab and the free atoms are each neutral, and each the lowest that a few starting spins led to. The other methods start from r²SCAN's electronic states, and only rVV10 has long-range dispersion. Nothing relaxes, so it's more than a desorption energy. It can't be measured."], "members": [{"member": "O replaced by 2 Br: Br from atom 108, with 2 bonds to Hf", "note": "Its own record lists doubts.", "r²SCAN": 5.16, "r²SCAN+rVV10": 5.32, "PBEsol": 5.21, "RPBE": 4.52, "HSE06": 5.0}, {"member": "added HBr: Br from atom 109, with 3 bonds to Hf", "note": "Its own record lists doubts.", "r²SCAN": 5.05, "r²SCAN+rVV10": 5.2, "PBEsol": 5.07, "RPBE": 4.48, "HSE06": 4.9}], "agreement": {"margin": 0.1, "all methods": {"on_each_member's_sign": {"agree": 2, "disagree": 0}, "on_each_pair's_order": {"agree": 0, "disagree": 0, "too_close_to_tell": 1}}, "r²SCAN+rVV10 against r²SCAN": {"on_each_member's_sign": {"agree": 2, "disagree": 0}, "on_each_pair's_order": {"agree": 1, "disagree": 0}, "mean_difference": 0.155, "mean_absolute_difference_as_percent_of_the_mean_size": 3.0, "mean_absolute_difference_in_changes_between_members_as_percent_of_their_mean_size": 9.1}, "PBEsol against r²SCAN": {"on_each_member's_sign": {"agree": 2, "disagree": 0}, "on_each_pair's_order": {"agree": 1, "disagree": 0}, "mean_difference": 0.035, "mean_absolute_difference_as_percent_of_the_mean_size": 0.7, "mean_absolute_difference_in_changes_between_members_as_percent_of_their_mean_size": 27.3}, "RPBE against r²SCAN": {"on_each_member's_sign": {"agree": 2, "disagree": 0}, "on_each_pair's_order": {"agree": 0, "disagree": 0, "too_close_to_tell": 1}, "mean_difference": -0.605, "mean_absolute_difference_as_percent_of_the_mean_size": 11.9, "mean_absolute_difference_in_changes_between_members_as_percent_of_their_mean_size": 63.6}, "HSE06 against r²SCAN": {"on_each_member's_sign": {"agree": 2, "disagree": 0}, "on_each_pair's_order": {"agree": 0, "disagree": 0, "too_close_to_tell": 1}, "mean_difference": -0.155, "mean_absolute_difference_as_percent_of_the_mean_size": 3.0, "mean_absolute_difference_in_changes_between_members_as_percent_of_their_mean_size": 9.1}}}]}